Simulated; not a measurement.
{"film": "densified amorphous SiO₂", "guest": "Cr", "method": "Plane-wave PAW DFT in our DFT code, at Γ, in fixed periodic cells with one added atom of the guest. Many starts were proposed by a learned potential, and r²SCAN found every structure here, with a cutoff of 330 eV, coarse grids and a held total spin. Energies are single points at those structures, with a free spin and the program's search for lower electronic states, in r²SCAN, r²SCAN+rVV10 and PBEsol at 570 eV, and in HSE06 and DD-PBE0 at 510 eV. (The cutoffs are smooth, and the program's warnings quote their upper ends, 10% higher.) Another method may prefer another site, spin or path than r²SCAN's. DD-PBE0 is PBE0 with 1/ε∞ of exact exchange, here 0.43. A full shell with a wide gap was tested for a magnetic state only in r²SCAN. There is no spin–orbit coupling, and no thermal or zero-point term. A cell's highest filled and lowest empty Kohn–Sham levels are given where they lie at the guest, shifted for its images, which can put them outside the gap.", "cells": "The film is modelled by 5 periodic cells, with no surface, which were chosen from 12 for a low energy and a wide gap. Each was built from chosen groups, with no dangling bond, by Wooten, Winer and Weaire's bond switching on our own rough springs, at a chosen 2.7 g/cm³, so its chemistry is assumed, and a deposited film has more defects. The learned potential PET-MAD-S 1.6 then relaxed each, with or without a brief anneal, and kept whichever of 40 or more local disturbances lowered it, and r²SCAN+rVV10 relaxed it to zero stress. This record uses 2 of them.", "check_against_measurements": "We found no measured energy of solution or charge level to check these against. Ten ions' bonds in silica, two silicate glasses and As₂Se₃ were a mean of 3.7% from those in X-ray absorption, and mostly too long, which missed our mark of 3%. The measured ions have compensating charges nearby, which these lack, and six are in a glass of another composition.", "known_errors": "Cells scatter by a median 0.14 eV, and in 10 trials another seed's first search moved the stablest energy by a mean of 0.15 eV (each about 6% of a typical one), and at worst by 0.65 eV. In cells four times as large, 9 energies at charge +1 moved by a mean of 0.02 eV (about 1%), 16 at +2 by 0.10 eV (2%), and 10 at higher charges by 0.25 eV (5%), and at worst by 0.53 eV. About a tenth of charged sites have a potential that is centred away from the guest, and can be further off. VASP's r²SCAN, at the same structures, differed from 21 energies of solution by a mean of 0.04 eV (1.5%). A search twice as hard found a site over 0.1 eV lower for 16 of 81 charges, and ended that much higher for 3. Real films have rarer and deeper sites, and other defects, than a few small cells do, and their density may differ.", "film_alone": {"atoms_in_a_cell": {"Si": 40, "O": 80}, "density_g_per_cm3": 2.57, "r²SCAN_permittivity_at_Γ_as_a_median_of_three_cells": {"static": 4.32, "optical": 2.33}, "gap_at_Γ_eV": {"r²SCAN": 6.37, "r²SCAN+rVV10": 6.26, "PBEsol": 5.62, "HSE06": 7.54, "DD-PBE0": 10.23}}, "definitions": "An energy of solution is that of moving one atom from its own crystal (antiferromagnetic bcc Cr, relaxed in each semilocal method on a dense mesh), or from the vacuum, to the lowest site found in a cell. Any electrons go to or from the middle of that method's gap. A real contact sets another Fermi level, and each eV higher adds the charge × 1 eV, so a negative energy needn't mean that the metal dissolves. A charge is the whole cell's, and needn't be the guest's oxidation state. Its images are corrected by Kumagai and Oba's scheme. Charges from 0 to +3 were tried. A learned potential relaxed over 100 starts in a cell, in its voids and its bonds, and at each charge r²SCAN relaxed the lowest few and some others. The guest replaces no atom, so a slow reaction with the film could end lower. A charge has values only if r²SCAN leaves no loose electron, hole or spin in the film in at least half of the cells, though the film's own bonds may take up or give a pair of electrons. A level under 0 or over the gap lies in a band. Two of the film's atoms count as bonded up to 0.33 Å over their covalent radii's sum, unless both are Si, Ge, B or P and they share two or more N, O or C neighbours. A bond is listed as broken or made only if their distance also changes by over 0.5 Å, and a metal's contacts with metals, Si or Ge aren't listed.", "stablest_charge_at_mid-gap": {"r²SCAN": "+1", "r²SCAN+rVV10": "+1", "PBEsol": "+1", "HSE06": "+1", "DD-PBE0": "+2"}, "its_mean_energy_of_solution_eV": {"from_its_crystal": {"r²SCAN": 1.72, "r²SCAN+rVV10": 1.63, "PBEsol": 2.83}, "from_the_free_atom": {"r²SCAN": -1.76, "r²SCAN+rVV10": -2.12, "PBEsol": -1.91, "HSE06": -1.78, "DD-PBE0": -2.36}}, "references'_moments_μB": {"the_free_atom": 6.0, "an_atom_of_its_crystal": {"r²SCAN": 2.4, "r²SCAN+rVV10": 2.4, "PBEsol": 0.0}}, "mean_charge_levels_over_the_valence_edge_eV": {"r²SCAN": {"+3/+2": -0.02, "+2/+1": 2.88, "+1/0": 3.76}, "r²SCAN+rVV10": {"+3/+2": 0.0, "+2/+1": 2.89, "+1/0": 3.73}, "PBEsol": {"+3/+2": -0.01, "+2/+1": 2.62, "+1/0": 3.16}, "HSE06": {"+3/+2": 0.39, "+2/+1": 3.72, "+1/0": 4.75}, "DD-PBE0": {"+3/+2": 1.53, "+2/+1": 5.37, "+1/0": 6.46}}, "methods_agree_on": {"the_stablest_charge": false, "the_sign_from_its_crystal": true, "the_sign_from_the_free_atom": true}, "by_charge": {"0": {"mean_from_its_crystal_eV": {"r²SCAN": 2.29, "r²SCAN+rVV10": 2.22, "PBEsol": 3.18}, "mean_from_the_free_atom_eV": {"r²SCAN": -1.19, "r²SCAN+rVV10": -1.52, "PBEsol": -1.56, "HSE06": -0.81, "DD-PBE0": -0.76}, "r²SCAN_lowest_sites": {"cell 1": {"from_its_crystal_eV": 2.06, "film's_bonds_changed": {"broken": {"Si–O": 1}}, "neighbours_Å": "O 1.88, O 2.16, O 2.40, Si 2.46, O 2.64", "guest's_Bader_charge_e": 1.21, "cell's_moment_μB": 4.0, "guest's_Hirshfeld_moment_μB": 3.72, "highest_filled_level": {"over_the_film's_valence_edge_eV": 3.31, "share_on_the_guest": 0.84}, "lowest_empty_level": {"over_the_film's_valence_edge_eV": 5.76, "share_on_the_guest": 0.63}, "atoms_within_3.6_Å_of_the_guest_xyz": "O -0.09 0.54 -1.80; O -2.01 0.75 0.29; O -0.87 -0.33 2.20; Si 2.36 -0.68 0.20; O 1.24 2.16 0.88; Si -2.40 -0.05 1.66; Si 1.02 0.29 -2.89; O -1.03 -3.01 0.37; O -0.81 3.07 -0.42; Si -2.21 2.36 -0.12; O 2.94 0.24 1.51; O 2.48 -2.24 0.68; Si 0.71 3.41 -0.02; O 1.58 -1.25 -2.84; O 1.31 -1.22 3.06"}, "cell 2": {"from_its_crystal_eV": 2.53, "film's_bonds_changed": {"broken": {"Si–O": 1}}, "neighbours_Å": "O 1.85, O 2.12, Si 2.51, O 2.52", "guest's_Bader_charge_e": 1.12, "cell's_moment_μB": 4.0, "guest's_Hirshfeld_moment_μB": 3.77, "highest_filled_level": {"over_the_film's_valence_edge_eV": 3.1, "share_on_the_guest": 0.82}, "lowest_empty_level": {"over_the_film's_valence_edge_eV": 5.6, "share_on_the_guest": 0.61}, "atoms_within_3.6_Å_of_the_guest_xyz": "O 0.90 0.90 1.34; O -1.85 -0.27 -0.99; Si 2.13 0.21 -1.30; O -2.07 -0.12 1.42; Si 0.53 2.44 1.50; Si -3.06 0.01 0.12; Si -1.70 -0.27 -2.63; O -0.45 0.60 -3.13; O -1.11 2.69 1.48; O 3.05 -1.18 -1.13; O 1.73 -1.95 2.29; Si -1.74 -0.19 3.04; O 3.06 1.54 -0.91"}}}, "+1": {"mean_from_its_crystal_eV": {"r²SCAN": 1.72, "r²SCAN+rVV10": 1.63, "PBEsol": 2.83}, "mean_from_the_free_atom_eV": {"r²SCAN": -1.76, "r²SCAN+rVV10": -2.12, "PBEsol": -1.91, "HSE06": -1.78, "DD-PBE0": -2.11}, "r²SCAN_lowest_sites": {"cell 1": {"from_its_crystal_eV": 1.73, "charge_correction_in_that_eV": 0.39, "film's_bonds_changed": "none", "neighbours_Å": "O 2.14, O 2.16, O 2.57", "guest's_Bader_charge_e": 0.93, "cell's_moment_μB": 5.0, "guest's_Hirshfeld_moment_μB": 4.55, "highest_filled_level": {"over_the_film's_valence_edge_eV": 3.04, "share_on_the_guest": 0.84}, "atoms_within_3.6_Å_of_the_guest_xyz": "O -0.10 -2.04 0.62; O 0.53 1.99 -0.65; O -0.33 1.64 1.95; O 1.39 -1.96 -1.44; Si 1.74 1.71 -1.74; O 2.81 0.87 -0.90; O -2.74 0.93 1.11; Si 1.10 -2.91 -0.17; O -1.04 -0.93 2.86; Si -1.79 2.19 1.45; Si -1.00 -2.30 2.00; O 0.94 0.97 -2.94; O -3.09 -0.97 -0.60; O 2.27 2.16 1.33; Si -0.49 3.22 -1.04; O -1.63 3.07 0.09; Si 1.10 2.34 2.41"}, "cell 2": {"from_its_crystal_eV": 1.72, "charge_correction_in_that_eV": 0.4, "film's_bonds_changed": "none", "neighbours_Å": "O 2.19, O 2.30", "guest's_Bader_charge_e": 0.93, "cell's_moment_μB": 5.0, "guest's_Hirshfeld_moment_μB": 4.66, "highest_filled_level": {"over_the_film's_valence_edge_eV": 2.52, "share_on_the_guest": 0.86}, "lowest_empty_level": {"over_the_film's_valence_edge_eV": 4.8, "share_on_the_guest": 0.44}, "atoms_within_3.6_Å_of_the_guest_xyz": "O 1.53 -0.36 1.52; O -1.88 0.13 -1.32; O -0.32 2.67 0.27; O -2.17 -1.89 0.47; O -0.93 1.48 2.62; Si -2.94 -1.00 -0.63; Si -1.46 2.51 1.44; Si 1.14 -1.28 2.90; Si 3.22 -0.16 1.38; O -0.41 -1.61 3.10"}}}, "+2": {"mean_from_its_crystal_eV": {"r²SCAN": 2.03, "r²SCAN+rVV10": 1.87, "PBEsol": 3.03}, "mean_from_the_free_atom_eV": {"r²SCAN": -1.46, "r²SCAN+rVV10": -1.88, "PBEsol": -1.72, "HSE06": -1.73, "DD-PBE0": -2.36}, "r²SCAN_lowest_sites": {"cell 1": {"from_its_crystal_eV": 2.12, "charge_correction_in_that_eV": 1.51, "film's_bonds_changed": "none", "neighbours_Å": "O 2.03, O 2.10, O 2.34, O 2.42, O 2.45, O 2.49, O 2.57", "guest's_Bader_charge_e": 1.55, "cell's_moment_μB": 4.0, "guest's_Hirshfeld_moment_μB": 3.72, "highest_filled_level": {"over_the_film's_valence_edge_eV": 0.2, "share_on_the_guest": 0.86}, "lowest_empty_level": {"over_the_film's_valence_edge_eV": 1.96, "share_on_the_guest": 0.8}, "atoms_within_3.6_Å_of_the_guest_xyz": "O -1.08 -0.50 -1.64; O 1.38 0.73 1.40; O -1.00 2.11 0.18; O 0.87 1.06 -1.99; O 2.29 -0.83 -0.31; O -2.14 0.21 1.26; O -0.51 -2.51 0.22; Si -0.20 0.24 -2.89; Si 2.62 -0.42 1.25; Si -1.81 1.79 1.58; O -0.66 1.74 2.73; Si 0.97 1.84 2.64; Si -2.74 -0.93 -1.80; O 1.22 -2.72 -1.74; Si 1.93 2.33 -1.78; O 1.22 3.24 -0.64; Si -0.38 3.47 -0.53; Si -0.10 -3.41 -1.14"}, "cell 2": {"from_its_crystal_eV": 1.94, "charge_correction_in_that_eV": 1.38, "film's_bonds_changed": {"broken": {"Si–O": 2}, "made": {"Si–O": 2}}, "neighbours_Å": "O 1.93, O 2.16, O 2.21, O 2.33, O 2.55", "guest's_Bader_charge_e": 1.5, "cell's_moment_μB": 4.0, "guest's_Hirshfeld_moment_μB": 3.71, "highest_filled_level": {"over_the_film's_valence_edge_eV": 1.03, "share_on_the_guest": 0.86}, "lowest_empty_level": {"over_the_film's_valence_edge_eV": 3.14, "share_on_the_guest": 0.77}, "atoms_within_3.6_Å_of_the_guest_xyz": "O 1.46 -0.75 -1.01; O 0.58 -1.54 1.40; O -0.63 1.25 -1.71; O -1.79 0.66 1.33; O 1.63 0.67 1.84; O -1.84 -1.03 -1.63; O 1.93 1.71 -1.39; O -0.28 -2.93 -0.69; Si 2.59 0.21 -1.58; Si 1.78 -0.89 2.32; Si -1.82 0.37 -2.48; Si 0.25 -3.07 0.83; Si 0.66 2.15 -2.27; Si -1.20 -2.53 -1.96; Si -1.85 2.26 1.86; Si -2.86 -0.51 1.94; O -1.34 3.18 0.64"}}}, "+3": {"mean_from_its_crystal_eV": {"r²SCAN": 5.24, "r²SCAN+rVV10": 5.0, "PBEsol": 5.84}, "mean_from_the_free_atom_eV": {"r²SCAN": 1.75, "r²SCAN+rVV10": 1.26, "PBEsol": 1.1, "HSE06": 1.65, "DD-PBE0": 1.22}, "r²SCAN_lowest_sites": {"cell 1": {"from_its_crystal_eV": 5.62, "charge_correction_in_that_eV": 3.32, "film's_bonds_changed": "none", "neighbours_Å": "O 1.97, O 2.00, O 2.01, O 2.04, O 2.12", "guest's_Bader_charge_e": 1.92, "cell's_moment_μB": 3.0, "guest's_Hirshfeld_moment_μB": 2.82, "lowest_empty_level": {"over_the_film's_valence_edge_eV": -0.77, "share_on_the_guest": 0.74}, "atoms_within_3.6_Å_of_the_guest_xyz": "O 0.63 0.78 -1.69; O -1.23 -0.74 -1.39; O 1.21 0.52 1.52; O -1.08 1.70 0.35; O 1.78 -1.14 -0.13; O -2.28 -0.14 1.46; Si -0.44 -0.04 -2.72; Si 2.38 -0.74 1.41; Si -1.99 1.44 1.77; O -0.77 -2.92 0.40; Si 1.77 2.10 -1.58; O 1.03 2.99 -0.45; Si -0.57 3.18 -0.32; Si 0.79 1.58 2.84; O -0.83 1.45 2.92; Si -2.94 -1.18 -1.54; Si 2.32 -2.50 -1.06"}, "cell 2": {"from_its_crystal_eV": 4.86, "charge_correction_in_that_eV": 3.21, "film's_bonds_changed": {"broken": {"Si–O": 2}, "made": {"Si–O": 2}}, "neighbours_Å": "O 1.83, O 2.07, O 2.11, O 2.13, O 2.35, O 2.44", "guest's_Bader_charge_e": 1.91, "cell's_moment_μB": 3.0, "guest's_Hirshfeld_moment_μB": 2.81, "lowest_empty_level": {"over_the_film's_valence_edge_eV": -0.27, "share_on_the_guest": 0.77}, "atoms_within_3.6_Å_of_the_guest_xyz": "O 1.42 -0.64 -0.97; O 0.52 -1.46 1.36; O -1.45 -0.84 -1.28; O -0.55 1.39 -1.51; O -1.77 0.71 1.37; O 1.52 0.72 1.77; Si -1.73 0.50 -2.29; O 1.98 1.80 -1.27; Si 1.70 -0.82 2.36; Si 2.62 0.30 -1.53; O -0.20 -3.00 -0.60; Si 0.26 -3.08 0.93; Si 0.73 2.30 -2.15; Si -1.13 -2.48 -1.80; Si -2.85 -0.46 2.01; Si -1.87 2.32 1.92; O -1.34 3.25 0.73"}}}}, "run_times": ["the guest's starting places, by geometry alone, 2 runs: 13 to 14 s each on 4 vCPUs (AMD EPYC 9755).", "relaxations with a learned potential, and not DFT, 16 runs (121 atoms): 3 to 20 s each on one shared H100.", "relaxations at each charge, in r²SCAN at the searches' cutoff, in our DFT code, 2 runs (121 atoms): 199 to 222 s each on one H100.", "single points in r²SCAN, then r²SCAN+rVV10, then PBEsol, with the search for lower states, in our DFT code, 10 runs (120 to 121 atoms): 51 to 326 s each on 8 vCPUs (AMD EPYC, AMD EPYC 9755).", "single points in HSE06, then DD-PBE0, with the search for lower states, in our DFT code, 2 runs (120 atoms): 13 to 21 s each on one H200.", "single points in HSE06, then DD-PBE0, with the search for lower states, in our DFT code, 8 runs (121 atoms): 29 to 55 s each on one H100.", "relaxations of the film with the guest taken out, in r²SCAN at the searches' cutoff, in our DFT code, 2 runs (120 atoms): 237 to 301 s each on 4 vCPUs (AMD EPYC 9755).", "single points in r²SCAN, with the search for lower states, in our DFT code (120 atoms): 136 s on 8 vCPUs (AMD EPYC 9755).", "the free atom in r²SCAN, in our DFT code (1 atoms): 26 s on 8 vCPUs (AMD EPYC).", "the free atom in r²SCAN+rVV10, in our DFT code (1 atoms): 35 s on 8 vCPUs (AMD EPYC).", "the free atom in PBEsol, in our DFT code (1 atoms): 19 s on 8 vCPUs (AMD EPYC).", "the free atom in HSE06, in our DFT code (1 atoms): 29 s on 8 vCPUs (AMD EPYC).", "the free atom in DD-PBE0, in our DFT code (1 atoms): 82 s on 8 vCPUs (AMD EPYC 9755).", "the guest's own crystal, relaxed in r²SCAN, in our DFT code (2 atoms): 11 s on 8 vCPUs (AMD EPYC).", "the guest's own crystal, relaxed in r²SCAN+rVV10, in our DFT code (2 atoms): 11 s on 8 vCPUs (AMD EPYC).", "the guest's own crystal, relaxed in PBEsol, in our DFT code (2 atoms): 16 s on 8 vCPUs (AMD EPYC)."]}